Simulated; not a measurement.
{"formula": "ZnScCrO4", "space_group": "Imma", "property": "phonon spectrum", "method": {"name": "harmonic phonons by finite displacements in r²SCAN+U", "program": "The DFT code for the forces and phonopy 4.13 for the interpolation, with our own scripts for the force constants and sums", "known_error": "In our tests of r²SCAN on magnetic insulators, mostly with a U, the highest optical frequency at Γ, without any longitudinal shift, was typically 1% from the measured one and at worst 35% (17 crystals), and the entropy, which lacks the spins' part, up to 22% too low (4)."}, "notes": ["The force constants are from frozen waves at 5 distinct wavevectors, on a superlattice that is at least 11 Å across.", "The LO–TO splitting is from Born charges and ε∞ found by perturbation theory with PBEsol+U, on the crystal as relaxed in PBEsol+U, with a U of 2.8 eV on Cr, so the longitudinal modes and the highest frequency are less sure than the rest.", "The optical frequencies at Γ are without the shift of the longitudinal modes.", "The sums over the modes are given whether or not the crystal survives to each temperature, and leave out anharmonicity, thermal expansion and the spins' part.", "An instability between the calculated wavevectors could be missed, as could a weak one to a uniform strain.", "The Debye temperature is that of a Debye spectrum with the same mean frequency, and can lie far from the usual one, which rests on the sound waves.", "The dispersion's lines are in the reciprocal axes of the conventional cell, and run from Γ up to the wave that doubles the primitive cell. A point with * is interpolated, which is least sure for the lowest branches, and can make a real mode imaginary. At ζ = 0 the longitudinal modes have their shift for that direction.", "Wavevectors q are in the reciprocal axes of the conventional cell.", "The remaining notes are on the crystal's structure and ground state.", "In our tests on oxides, the gap in r²SCAN with a U missed measured ones by 0.5 eV on average, and was about as often too wide as too narrow.", "r²SCAN+U can choose the wrong magnetic order, or give one to a crystal that really has none."], "values": {"has_imaginary_modes": false, "highest_frequency_cm-1": 687, "optical_frequencies_at_gamma_cm-1": [145, 154, 162, 165, 176, 179, 179, 189, 191, 271, 285, 328, 358, 370, 400, 404, 406, 407, 413, 413, 413, 417, 419, 425, 427, 454, 465, 473, 476, 480, 489, 546, 547, 558, 578, 581, 588, 634, 666], "highest_longitudinal_frequency_at_gamma_cm-1": 674, "frequencies_at_zone_boundary_cm-1": {"q = (0, 1/2, 1/2)": [99, 105, 124, 128, 145, 164, 168, 176, 188, 247, 253, 254, 263, 269, 316, 328, 343, 391, 396, 402, 408, 418, 421, 426, 428, 434, 434, 446, 453, 453, 480, 503, 510, 510, 549, 550, 559, 563, 615, 628, 645, 679], "q = (1/2, 0, 1/2)": [100, 101, 125, 132, 137, 157, 160, 185, 194, 222, 245, 253, 258, 264, 291, 325, 345, 379, 397, 404, 406, 414, 424, 425, 436, 438, 440, 445, 446, 449, 508, 518, 525, 531, 532, 547, 556, 570, 596, 613, 650, 687], "q = (0, 0, 1)": [117, 121, 125, 147, 157, 162, 170, 182, 201, 255, 259, 260, 264, 265, 288, 293, 345, 385, 405, 407, 410, 421, 422, 435, 436, 436, 439, 444, 448, 448, 491, 512, 535, 536, 536, 550, 555, 576, 608, 610, 635, 655], "q = (1/2, 1/2, 0)": [120, 120, 138, 138, 156, 156, 176, 176, 233, 233, 261, 261, 272, 272, 282, 282, 364, 364, 397, 397, 415, 415, 433, 433, 434, 434, 442, 442, 448, 448, 506, 506, 528, 528, 550, 550, 564, 564, 625, 625, 632, 632]}, "dispersion_cm-1": {"(ζ, 0, 0)": {"ζ = 0": [0, 0, 0, 145, 154, 162, 165, 176, 179, 183, 189, 198, 271, 285, 328, 358, 370, 400, 404, 406, 407, 413, 413, 414, 417, 419, 425, 454, 465, 473, 476, 480, 489, 512, 546, 547, 578, 581, 588, 634, 666, 674], "ζ = 1/2*": [83, 112, 139, 147, 156, 167, 169, 172, 177, 208, 208, 254, 256, 279, 317, 321, 341, 385, 390, 404, 408, 414, 428, 429, 430, 434, 437, 446, 449, 451, 496, 516, 524, 533, 541, 543, 561, 572, 595, 619, 646, 677], "ζ = 1": [117, 121, 125, 147, 157, 162, 170, 182, 201, 255, 259, 260, 264, 265, 288, 293, 345, 385, 405, 407, 410, 421, 422, 435, 436, 436, 439, 444, 448, 448, 491, 512, 535, 536, 536, 550, 555, 576, 608, 610, 635, 655]}, "(0, ζ, 0)": {"ζ = 0": [0, 0, 0, 150, 154, 162, 168, 176, 179, 179, 189, 191, 271, 285, 353, 358, 370, 400, 404, 406, 407, 413, 413, 417, 417, 419, 427, 454, 465, 473, 476, 480, 489, 515, 546, 558, 578, 581, 588, 634, 659, 666], "ζ = 1/2*": [98, 113, 128, 144, 145, 164, 177, 195, 201, 202, 220, 246, 257, 299, 314, 336, 348, 388, 403, 406, 408, 411, 419, 430, 430, 433, 436, 438, 448, 450, 488, 494, 514, 525, 529, 544, 561, 584, 612, 637, 638, 665], "ζ = 1": [117, 121, 125, 147, 157, 162, 170, 182, 201, 255, 259, 260, 264, 265, 288, 293, 345, 385, 405, 407, 410, 421, 422, 435, 436, 436, 439, 444, 448, 448, 491, 512, 535, 536, 536, 550, 555, 576, 608, 610, 635, 655]}, "(0, 0, ζ)": {"ζ = 0": [0, 0, 0, 145, 154, 162, 165, 176, 179, 183, 189, 191, 284, 285, 328, 358, 370, 400, 404, 406, 407, 413, 413, 417, 419, 425, 427, 454, 463, 473, 476, 478, 489, 510, 547, 558, 578, 581, 588, 626, 666, 672], "ζ = 1/2*": [79, 80, 134, 138, 159, 160, 164, 175, 190, 191, 195, 226, 273, 293, 310, 345, 352, 392, 403, 411, 415, 420, 423, 428, 429, 435, 435, 437, 449, 468, 469, 497, 500, 531, 541, 544, 579, 584, 595, 619, 649, 670], "ζ = 1": [117, 121, 125, 147, 157, 162, 170, 182, 201, 255, 259, 260, 264, 265, 288, 293, 345, 385, 405, 407, 410, 421, 422, 435, 436, 436, 439, 444, 448, 448, 491, 512, 535, 536, 536, 550, 555, 576, 608, 610, 635, 655]}}, "density_of_states": {"bin_width_cm-1": 40, "percent_of_modes": [0, 1, 3, 9, 9, 5, 6, 4, 4, 4, 20, 7, 6, 9, 5, 5, 4, 0]}, "mean_frequency_cm-1": 378, "mean_frequency_by_element_cm-1": {"Zn": 179, "Sc": 299, "Cr": 310, "O": 464}, "debye_temperature_of_the_mean_frequency_K": 724, "widest_gap_cm-1": 0, "zero_point_energy_meV_per_atom": 70.2, "vibrational_free_energy_meV_per_atom": {"50 K": 70, "100 K": 69, "200 K": 63, "298 K": 49, "600 K": -28, "1000 K": -185}, "vibrational_entropy_J_per_K_mol_atoms": {"50 K": 0.6, "100 K": 3.1, "200 K": 9.9, "298 K": 16.5, "600 K": 31.4, "1000 K": 43.5}, "isochoric_heat_capacity_J_per_K_mol_atoms": {"50 K": 1.7, "100 K": 6.0, "200 K": 14.2, "298 K": 18.7, "600 K": 23.1, "1000 K": 24.2}, "isochoric_specific_heat_at_298_K_J_per_g_K": 0.578, "mean_on_site_force_constant_N_per_m": {"Zn": 150, "Sc": 289, "Cr": 346, "O": 216}, "rms_displacement_along_one_axis_at_298_K_Å": {"Zn": 0.073, "Sc": 0.066, "Cr": 0.058, "O": 0.068}, "rms_displacement_along_one_axis_at_0_K_Å": {"Zn": 0.041, "Sc": 0.04, "Cr": 0.036, "O": 0.051}, "rms_displacement_by_axis_at_298_K_Å": {"Zn": {"a": 0.069, "b": 0.078, "c": 0.072}, "Sc": {"a": 0.071, "b": 0.059, "c": 0.067}, "Cr": {"a": 0.057, "b": 0.059, "c": 0.056}, "O": {"a": 0.067, "b": 0.069, "c": 0.068}}}, "structure": {"cell": {"a": 5.943, "b": 6.125, "c": 8.505}, "sites": [["Zn", "4e", 0, 0.25, 0.6229], ["Sc", "4a", 0, 0, 0], ["Cr", "4c", 0.25, 0.25, 0.25], ["O", "8h", 0, 0.0257, 0.2467], ["O", "8i", 0.2356, 0.25, 0.0149]], "relaxed_in": "r²SCAN+U (U = 1 eV on Cr)", "starting_structure": "a calculated one from the Alexandria database"}, "ground_state": {"method": "r²SCAN+U", "program": "dft", "energy_above_hull_meV_per_atom": 35, "magnetic_order": "antiferromagnetic"}, "notes_on_the_results": {"notes": ["The zone's boundary is listed only where a wave doubles the cell. The softest mode there has 27% of its kinetic energy on Zn, 25% on Sc, 24% on O and 24% on Cr, and moves the atoms mostly along a. Sc moves furthest.", "The spectrum has no gap wider than 6 cm⁻¹.", "The forces are those of its calculated antiferromagnetic order at 0 K."]}, "run_times": {"this_property": ["r²SCAN+U single point, 65 runs (spin-polarised): from 15 s (28 atoms, 64 k-points) to 1.8 min (56 atoms, 32 k-points) on 16 vCPUs, summing to 60 min.", "PBEsol+U single point (28 atoms, 36 k-points, spin-polarised): 20 s on 4 vCPUs (AMD EPYC).", "PBEsol+U single point (28 atoms, 144 k-points, spin-polarised): 17 s on 16 vCPUs (AMD EPYC).", "PBEsol+U relaxation (28 atoms, 36 k-points, spin-polarised, 6 steps): 15 s on 16 vCPUs (AMD EPYC).", "PBEsol+U single point with band energies, 3 runs (28 atoms, 144 k-points, spin-polarised): from 23 s (bands at 24 k-points) to 30 s (bands at 72 k-points) on 16 vCPUs (AMD EPYC), summing to 78 s.", "PBEsol+U DFPT permittivity and Born charges with their ground state (28 atoms, 72 k-points, further k-points of its own for the field's response, spin-polarised): 80 s on 16 vCPUs (AMD EPYC).", "phonopy, phonon spectrum and thermal properties from given force constants (14 atoms): 5 s on 4 vCPUs (AMD EPYC).", "phonopy, phonon density of states from given force constants (14 atoms): 3 s on 4 vCPUs (AMD EPYC).", "phonopy, phonon dispersion from given force constants (14 atoms): 2 s on 4 vCPUs (AMD EPYC).", "Together these used 17 vCPU-hours."]}}